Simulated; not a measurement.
{"formula": "CaLa2Rh", "space_group": "R-3m", "property": "orbital make-up of the electronic states", "method": {"name": "r²SCAN, with Löwdin's projections of the states", "program": "our DFT code", "known_error": "In our tests on 61 crystals, our DFT code and VASP agreed within 0.05 eV on a centre and 1 point on a share nine times in ten, but another choice of orbitals often changes a share by 10 to 60% of itself, and typically moves a centre by 0.1 eV, or by 0.3 for an early metal's d and 0.7 for a metal's p."}, "notes": ["Our DFT code projects the states on free atoms' orbitals, made orthogonal by Löwdin's method, and our own script averages over energy, so counts and shares are approximate.", "A shell's centre is the mean energy of the middle 80% of its filled states, over all its element's atoms, and its marks are the means around their 10% and 90% points. Its count includes its share of the bonds, so a formally empty shell has one too.", "Energies are from the Fermi level, and states are counted down to −12 eV, or −17 for La 5d. A shell may have gaps between its marks, so its centre is a mean and needn't be a level. Weight in a distant band can pull a mark far out, and the centre too.", "Densities of states are of both spins, and are converged to about 5%, except beside narrow peaks and in dips. Those at the Fermi level are averaged over about 0.1 eV, so beside a steep edge they take in its tail.", "The rest of the states lies in shells that aren't named, such as most elements' outer s, or in no orbital, as between the atoms. Most metals' empty p shells aren't projected on, so their neighbours' counts and shares take in part of that weight.", "The empty d shell of Ca is projected on for the shares, and not for the counts.", "The d shells of Ca and La are wide enough to take in part of the neighbours' states, so their weight in the filled states and at the Fermi level can be too high.", "The f shell of La is empty in the free atom, so its count is mixed in from other states, and its weight in the filled states and at the Fermi level depends much on the projection."], "caution": "The crystal's structure or ground state is in some doubt; see the notes after the results.", "structure": {"cell": {"a": 4.124, "c": 30.02}, "sites": [["Ca", "3a", 0, 0, 0], ["La", "6c", 0, 0, 0.2192], ["Rh", "3b", 0, 0, 0.5]], "relaxed_in": "r²SCAN", "starting_structure": "a calculated one from the Alexandria database"}, "values": {"filled_shells": {"La 5d": {"electrons_per_atom": 2.1, "centre_eV": -1.78, "lower_mark_eV": -3.4, "upper_mark_eV": -0.2}, "La 4f": {"electrons_per_atom": 0.2, "centre_eV": -2.22, "lower_mark_eV": -3.3, "upper_mark_eV": -0.2}, "Rh 4d": {"electrons_per_atom": 8.3, "centre_eV": -2.85, "lower_mark_eV": -3.5, "upper_mark_eV": -2.4}}, "states_at_the_fermi_level_per_eV_per_atom": 0.95, "mean_states_per_eV_per_atom_in_ranges_from_the_fermi_level": {"−1.5 to 0 eV": 0.62, "−0.3 to 0 eV": 0.88, "0 to 0.3 eV": 1.05, "0 to 1.5 eV": 1.66}, "shares_at_the_fermi_level_percent": {"La 5d": 52, "Ca 3d": 17, "La 4f": 4, "Rh 4d": 3, "the rest": 24}, "states_at_the_fermi_level_per_eV_per_atom_of_its_element": {"Ca 3d": 0.64, "La 5d": 0.98, "La 4f": 0.083, "Rh 4d": 0.12}}, "ground_state": {"method": "r²SCAN", "program": "our DFT code", "energy_above_hull_meV_per_atom": 39, "magnetic_order": "ferromagnetic", "kind_of_order_is_decided_in_this_method": false}, "notes_on_the_results": {"notes": ["Within 1.5 eV of the Fermi level the density of states, per eV and atom and averaged over about 0.1 eV, is highest (2.46) at +1.45 eV. Within 1.5 eV of the Fermi level it is lowest (0.46) at −1.25 eV.", "The remaining notes are on the crystal's structure and ground state.", "The magnetic order is undecided, since a rougher run with opposed spins, which are slight within the atomic spheres, ended near or below parallel spins and wasn't followed up. DFT often gives a metal weak moments that the real one lacks, so this one's may not be real."]}, "run_times": {"this_property": ["Our DFT code, r²SCAN single point with density of states, 2 runs (4 atoms, 10×10×10 k-mesh, 19×19×19 k-mesh for the density of states, spin-polarised): 53 to 98 s each on 16 vCPUs (Intel Xeon).", "Of these, the runs added for the analysis of the shells (methods run: r²SCAN) used 14 vCPU-minutes.", "Of these, the runs added for the analysis of the Fermi level (methods run: r²SCAN) used 26 vCPU-minutes.", "A calculation may also rest on runs that weren't added for it."]}}